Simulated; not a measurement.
{"formula": "TmAu4", "space_group": "I4/m", "property": "relaxed structure and formation energy", "method": {"name": "r²SCAN", "program": "our DFT code", "known_error": "On compounds of trivalent lanthanides with 4f in the core in our tests, it missed measured volumes by 1.5% and five formation enthalpies by 0.1 eV per atom on average. Its competing phases and elements may have used one too. Put on one zero, their energies agreed within 0.13 meV per atom in nine of ten, but about one magnetic run in fifty ended in another state."}, "notes": ["A learned potential took the relaxation's first steps, and DFT finished it. No distortion of lower symmetry was looked for, except any that an order of spins or orbitals brings, so the crystal may be unstable against one.", "The values with spin–orbit coupling rest on a further run, with no atom moved. All the others leave it out. The coupling's change in the states at the Fermi level is from a coarse mesh of k-points, which in our tests left it up to 0.06 per eV per atom off.", "The hull is built from a list of measured and predicted phases of these elements, in the same method. Most of those were relaxed by a learned potential and then loosely by DFT, which in a few left the potential's cell as it was.", "The states at the Fermi level are averaged over about 0.1 eV.", "The formation energy is relative to hcp Tm (taken without spin, though weak 5d moments would lower it by about 25 meV per atom) and fcc Au.", "Our list of phases has no other structure of this formula, so none was compared.", "Tm is calculated as trivalent, with its 4f electrons held in the core, so their moment and levels are left out. Its PAW file is pslibrary's, regenerated with an added f projector that was set by agreement with VASP.", "Holding 4f in the core leaves false steps in formation energy from one lanthanide to the next. The energy above the hull mostly cancels these steps. A frozen 4f shell overstates the lanthanides' contraction. In our r²SCAN tests against measured cells, insulators' volumes were typically 2% too large with Pr or Nd and 1 to 2% too small with Dy to Tm, against 0.5% too large with Y, La or Lu.", "Its values with spin–orbit coupling are our DFT code's without it, plus the changes that VASP finds in r²SCAN, since our DFT code can't add it with our PAW files that hold 4f electrons in the core."], "structure": {"cell": {"a": 6.705, "c": 4.143}, "sites": [["Tm", "2a", 0, 0, 0], ["Au", "8h", 0.1999, 0.3992, 0]], "relaxed_in": "r²SCAN", "before_relaxation": {"source": "a calculated one from the Materials Project", "space_group": "I4/m", "cell": {"a": 6.702, "c": 4.161}, "sites": [["Tm", "2a", 0, 0, 0], ["Au", "8h", 0.1997, 0.4, 0]]}}, "values": {"formation_energy_eV_per_atom": -0.659, "energy_above_hull_meV_per_atom": 0, "band_gap_eV": 0.0, "states_at_fermi_level_per_eV_per_atom": 0.28, "unenhanced_sommerfeld_coefficient_mJ_per_K2_per_mol_of_atoms": 0.65, "density_g_per_cm3": 17.06, "volume_Å3_per_atom": 18.63, "magnetic_order_without_4f_moments": "none", "formation_energy_with_spin_orbit_eV_per_atom": -0.655, "band_gap_with_spin_orbit_eV": 0.0, "states_at_fermi_level_with_spin_orbit_per_eV_per_atom": 0.28, "dimensions_of_bonding": 3, "is_polar": false, "nearest_neighbours_Å": {"Au–Au": 2.96, "Tm–Au": 2.97}, "neighbours": {"Tm": "12 Au (8 at 2.97 and 4 at 2.99 Å) [cuboctahedron]", "Au": "9 Au (2 at 2.96, 4 at 2.97 and 3 at 3.00 Å) and 3 Tm (2 at 2.97 and 1 at 2.99 Å) [cuboctahedron]"}, "lowest_mixture_of_other_formulas": [{"formula": "TmAu3", "space_group": "Pmmn", "share_of_atoms": 0.8, "formation_energy_eV_per_atom": -0.793, "structure_is_from": "the Materials Project"}, {"formula": "Au", "share_of_atoms": 0.2}], "energy_above_that_mixture_meV_per_atom": -25}, "notes_on_the_results": {"notes": ["The relaxed crystal is itself among the listed phases, one from the Materials Project, and the Materials Project or the COD lists a sample in its space group.", "No lower state came from starting with parallel spins."]}, "run_times": {"relaxation_and_ground_state": ["The learned potential PET-OMat, first guess at the structure, which DFT may not use (5 atoms): 6 s on 4 vCPUs (AMD EPYC).", "Our DFT code, r²SCAN single point, 5 runs (5 atoms): from 7 s (96 k-points, spin-polarised) to 14 s (1,215 k-points) on 4 vCPUs (AMD EPYC), summing to 48 s.", "Our DFT code, r²SCAN relaxation (5 atoms, 384 k-points, 5 steps): 13 s on 4 vCPUs (AMD EPYC).", "Our DFT code, r²SCAN single point with band energies (5 atoms, 500 k-points, bands at 366 k-points): 19 s on 4 vCPUs (AMD EPYC)."]}}